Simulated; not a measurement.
{"formula": "MoO3", "space_group": "Pnma", "property": "point defect", "of": {"defect": "Pm on Mo's site"}, "method": {"name": "r²SCAN+rVV10 supercell at one k-point, searched from several starting structures in PBEsol, corrected for its size, and set against HSE06's band edges, with the 4f electrons of Pm held in the core, as many as Pm³⁺ has", "program": "VASP 6.6.1, with our DFT code for the band edges and the permittivity, and pydefect 0.10.1 for the correction", "known_error": "This sort of defect wasn't checked systematically, but donors' levels deeper than 0.1 eV were 0.4 eV from measured ones on average, and anion vacancies' 0.6 eV; any level at which the 4f shell of Pm gains or loses an electron is missing, and so is any charge that needs one; formation energies were 0.5 eV off for Schottky and Frenkel pairs, nearly all in halides, and a like calculation of neutral oxygen vacancies was 0.8 eV off."}, "notes": ["Charges from +3 to −3 were calculated, in a supercell of 128 atoms whose images lie 10.7 Å apart. There, at one mean-value k-point, away from Γ, VASP relaxed 40 defect structures with PBEsol, and then, with r²SCAN+rVV10, the best at each charge that the defect held. A relaxation stops, often at its first step in the second functional, once it is predicted to gain under 4 meV more in the first or 8 meV in the second, and that gain is counted. One that runs out of steps may have up to 50 meV left. The size correction (after Kumagai and Oba) uses a static permittivity of 7 to 29 by axis.", "The remaining notes are on the crystal's structure and ground state.", "A real form can lie above another if it is made at high pressure or temperature. DFT can also misrank two forms, as r²SCAN puts rutile above anatase, and hcp Co above bcc.", "The gap in r²SCAN+rVV10 is typically 20 to 30% too narrow, by our tests."], "caution": "Some of these results are doubtful; see the notes after them.", "values": {"stable_charges": null, "transition_levels": null, "formation_energy_with_fermi_level_at_valence_band_top_eV": null, "formation_energy_with_fermi_level_in_mid_gap_eV": null}, "structure": {"cell": {"a": 13.767, "b": 3.677, "c": 3.906}, "sites": [["Mo", "4c", 0.105, 0.25, 0.0779], ["O", "4c", 0.0889, 0.25, 0.5206], ["O", "4c", 0.2256, 0.25, 0.0345], ["O", "4c", 0.4338, 0.25, 0.4999]], "relaxed_in": "r²SCAN+rVV10", "starting_structure": "a measured one from the Crystallography Open Database"}, "ground_state": {"method": "r²SCAN+rVV10", "program": "our DFT code", "energy_above_hull_meV_per_atom": 24, "magnetic_order": "none"}, "notes_on_the_results": {"notes": ["The band edges are HSE06's, by our DFT code, 3.3 eV apart. Aligned by the mean electrostatic potential, HSE06's valence-band top lies 0.65 eV below r²SCAN+rVV10's, and its conduction-band bottom 0.31 eV above r²SCAN+rVV10's, whose gap is 2.32 eV with the supercell's settings. Unless it is said below, a deep level stays put while those edges move, so its depth changes by that edge's shift.", "The defect's levels aren't settled, since at a charge of +3, +1 and −3 a run didn't finish or didn't settle.", "The study goes on without counting those runs of the defect, so none of the numbers below is settled. As the Fermi level rises through the gap, the defect's charge goes from +3 to +2, then 0, then −1, then −2. (+3/+2) lies 0.25 eV above the valence-band top and 3.02 eV below the conduction-band bottom. (+2/0) lies 1.00 eV above the valence-band top and 2.28 eV below the conduction-band bottom. It takes more than one electron at once, but there the charge +1 lies 0.09 eV higher, so near that a negative U isn't shown. (0/−1) lies 1.97 eV above the valence-band top and 1.31 eV below the conduction-band bottom. (−1/−2) lies 3.08 eV above the valence-band top and 0.20 eV below the conduction-band bottom. At a charge of −2 the electron has a wide orbital made of the band's own states, so that electron's energy is counted from the conduction-band bottom, and moves with it from r²SCAN to HSE06.", "At a charge of −2, with one unpaired electron and 69% of the atoms' spin on five Mo, it has 6 O at 2.23 to 2.67 Å, where Mo had 5 O at 1.67 to 2.19 Å, and lies 0.7 Å off the site, and one O atom has moved 2.0 Å away from the defect's site. At a charge of −1, it has 5 O at 2.22 to 2.66 Å, where Mo had 5 O at 1.67 to 2.19 Å, and lies 0.6 Å off the site, and one O atom has moved 2.0 Å away from the defect's site. At a charge of 0, with one unpaired electron and 87% of the atoms' spin on two O, it has 7 O at 2.20 to 2.63 Å, where Mo had 5 O at 1.67 to 2.19 Å, and lies 0.8 Å off the site, and one O atom has moved 1.6 Å off its site. At a charge of +2, with one unpaired electron and 92% of the atoms' spin on two O, it has 8 O at 2.29 to 2.64 Å, where Mo had 5 O at 1.67 to 2.19 Å, and lies 1.4 Å off the site, and one O atom has moved 1.8 Å away from the defect's site. At a charge of +3, it has 8 O at 2.25 to 2.56 Å, where Mo had 5 O at 1.67 to 2.19 Å, and lies 1.5 Å off the site, and one O atom has moved 1.8 Å away from the defect's site.", "Formation energy, not settled: 4.24 eV with the Fermi level in mid-gap (1.99 eV at the valence-band top and 2.74 eV at the conduction-band bottom), with chemical potentials, counted from the elements at 0 K, of −9.71 eV for Pm and −5.86 eV for Mo, in equilibrium with solid Mo₉O₂₆ from the Materials Project and solid Pm₂Mo₃O₁₂ (structure by analogy). By these energies the crystal can't form from O₂ at 1000 K and 1 bar (−1.10 eV for O), so the growth that needs the least of that gas is taken, whether or not it is the best.", "At a charge of −1 the defect can capture a hole from the valence-band top, which frees 1.97 eV. Its luminescence isn't settled, since its levels aren't, so these numbers are only for information. The atoms then rearrange, by 17.8 amu^½ Å in mass-weighted distance, and give 0.91 eV to phonons, so the emission peaks at 1.06 eV. Of that relaxation, 0.18 eV is the correction for the cell's size, mostly for the ions' polarisation beyond it. The motion and its forces are only those within the cell. An atom moves by 1.5 Å or more, so that distance is too long if a like site lies nearer. By the forces that set off that motion, the phonons' mean energy is 28 meV, and so the Huang–Rhys factor is 33. That makes the band 0.37 eV wide at half its height in the cold, and 0.53 eV at 300 K. The two states' parabolas cross 0.31 eV up, which is the classical barrier to capture without light. Any error in HSE06's gap passes into these energies.", "At a charge of +3, +1 and −3 at least one starting structure didn't settle, or rearranged the whole cell, and is left out. The 4f electrons of Pm are held in the core, so any band edge, level or trapping that they would bring is left out. That near the valence-band top, and at so high a charge, (+3/+2) may not lie in the gap at all, given the error of the correction for the cell's size. That near the conduction-band bottom, and at so high a charge, (−1/−2) may not lie in the gap at all, given the error of the correction for the cell's size. Not every starting structure settled in the search for a distortion that traps a hole at a charge of −3, so a lower state at a charge of −2 may have been missed.", "These further numbers aren't settled. A state at a charge of −3 isn't counted, since a carrier is too loosely held for this method to be trusted on its energy. If it is counted, then by r²SCAN+rVV10's own states, at +3, +2, +1, 0, −1, −2 and −3, (−2/−3) lies 0.11 eV below the conduction-band bottom. A carrier in a wide orbital is counted from its band edge there, and moves with it from r²SCAN to HSE06. The energy of so spread an electron depends on the cell. At its one k-point, the perfect crystal's lowest empty level lies 0.17 eV above the conduction-band bottom.", "This Pm has no valence electron left to give once the defect's charge is −3, so at −1 and +3 the further holes are on the host's atoms, some of which may have formed a new bond. Only the nearest neighbours are listed, so longer bonds may be left out.", "The remaining notes are on the crystal's structure and ground state.", "The crystal lies 24 meV per atom above another structure of this formula, in space group P2_1/c."]}, "run_times": {"this_property": ["Our DFT code, r²SCAN single point, 2 runs (16 atoms): 12 s (50 k-points) and 14 s (196 k-points) on 4 vCPUs (Intel Xeon).", "Our DFT code, r²SCAN single point with band energies, 3 runs (16 atoms): from 7 s (50 k-points, bands at 8 k-points) to 12 s (120 k-points, bands at 4 k-points) on 4 vCPUs, summing to 29 s.", "Our DFT code, HSE06 single point with band energies (16 atoms, 50 k-points, bands at 5 k-points): 41 s on 16 vCPUs (AMD EPYC).", "Our DFT code, r²SCAN DFPT Γ-point phonons, permittivity and Born charges with their ground state (16 atoms, 50 k-points, further k-points of its own for the field's response): 2.6 min on 4 vCPUs (Intel Xeon Platinum 8488C).", "pydefect, finite-size charge corrections, 38 runs: 2 to 4 s each on 4 vCPUs, summing to 1.9 min.", "Its runs, timed or not, include those on the perfect crystal, and any on an element, but not those behind its hull of competing phases."]}}